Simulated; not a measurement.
{"formula": "AgCrIrO6", "space_group": "P-31c", "property": "electric field gradients and quadrupole couplings", "method": {"name": "r²SCAN", "program": "dft", "known_error": "These runs use the DFT code's usual PAW data, as the ground state did."}, "notes": ["The gradients are for atoms at rest. Vzz is the tensor's principal value of largest size. A coupling is the size of eQVzz/h, for the isotope's tabulated quadrupole moment Q (Stone, IAEA, INDC(NDS)-0833, 2021).", "Spin–orbit coupling is left out, which can move the gradients at and beside Ir. In our tests it moved some heavy elements' by next to nothing, and Bi's in Bi₂Se₃ by over half.", "The gradient at Ir depends on how its open d shell is filled, which spin–orbit coupling, left out here, can change. In our tests on four salts of Fe with nearly degenerate d orbitals, the splittings were mostly 1.6 to 3 times too large.", "The remaining notes are on the crystal's structure and ground state.", "Without a U, r²SCAN can turn an insulating oxide or halide with moments into a metal.", "The magnetic orders were compared without spin–orbit coupling, which is strong on Ir, and can change which is lowest.", "r²SCAN can give a metal moments that are too large, or that the real one lacks, and can choose the wrong order."], "caution": "Some of these results are doubtful; see the notes after them.", "values": {"sites": {"Ag": {"Vzz_1e21_V_per_m2": 5.63, "asymmetry": 0.43}, "Cr": {"Vzz_1e21_V_per_m2": 1.59, "asymmetry": 0.34, "isotope": "53Cr", "quadrupole_coupling_size_MHz": 5.76, "highest_NQR_line_MHz": 2.94}, "Ir": {"Vzz_1e21_V_per_m2": 3.65, "asymmetry": 0.78, "Vzz_axis": "at 76° to its shortest bond (to O)", "isotope": "191Ir", "quadrupole_coupling_size_MHz": 72.1, "highest_NQR_line_MHz": 39.5}, "O": {"Vzz_1e21_V_per_m2": -6.84, "asymmetry": 0.96, "isotope": "17O", "quadrupole_coupling_size_MHz": 4.23, "highest_NQR_line_MHz": 1.13}}}, "structure": {"cell": {"a": 5.069, "c": 9.203}, "sites": [["Ag", "2b", 0, 0, 0], ["Cr", "2c", "1/3", "2/3", 0.25], ["Ir", "2d", "2/3", "1/3", 0.25], ["O", "12i", -0.0052, 0.3726, 0.6375]], "relaxed_in": "r²SCAN", "starting_structure": "a calculated one from the Alexandria database"}, "ground_state": {"method": "r²SCAN", "program": "dft", "energy_above_hull_meV_per_atom": 131, "magnetic_order": "antiferromagnetic"}, "notes_on_the_results": {"notes": ["By Löwdin's projections in the DFT code, Ir's d orbitals hold 6.66 electrons, and dxy + dx²−y² − (dxz + dyz)/2 − dz² is −0.05, with z along the axis of Vzz. These counts move charge from anions to cations, so they compare only between sites with like neighbours, and to about 0.03 electron. A positive imbalance makes Vzz more positive, but uneven p orbitals, which aren't counted, often outweigh it.", "The gradient at Ir is less sure than the known error says.", "At Ag, Cr and O, a coarser mesh of k-points may change the gradient by up to a quarter, or by 0.04 × 10²¹ V/m² where it is small.", "The gradients are those of the magnetic state, whose order, uneven filling of the orbitals or slight distortion can give a site a gradient or an asymmetry that the structure's symmetry forbids. Where it makes a site's atoms differ, the largest is given. Vzz runs from −6.84 to +5.39 at O. An NQR line leaves out the hyperfine field of that order, which would split it.", "Where the asymmetry is near 1, Vzz's sign and axis say little.", "The remaining notes are on the crystal's structure and ground state.", "In its magnetic order, a distortion strains the crystal by up to 1.8% and shifts atoms by up to 0.06 Å, which is averaged out in the structure that is given."]}, "run_times": {"this_property": ["r²SCAN single point with electric field gradients (36 atoms, 250 k-points, spin-polarised): 3.7 min on 16 vCPUs (Intel Xeon).", "r²SCAN single point with electric field gradients on a coarser k-mesh as a check (36 atoms, 128 k-points, spin-polarised): 3.2 min on 16 vCPUs (Intel Xeon).", "r²SCAN single point (36 atoms, 224 k-points, spin-polarised): 96 s on 16 vCPUs (AMD EPYC).", "Together these used 2.3 vCPU-hours."]}}